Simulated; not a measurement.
{"formula": "PaS2I", "space_group": "Pmmn", "property": "lattice thermal conductivity", "of": {"temperature_K": 300}, "method": {"name": "the phonons' Boltzmann equation with three-phonon, four-phonon and isotope scattering, and wave-like tunnelling between branches, on forces from r²SCAN+rVV10", "program": "The DFT code, phono3py 4.13 and FourPhonon 1.3, with our own scripts for the force constants", "known_error": "In our test of r²SCAN+rVV10 near 300 K on 14 crystals of layers or chains, and none of molecules, it was typically a factor of 1.4 from the measured value, and mostly too high."}, "notes": ["The crystal is taken as perfectly ordered, and any mixing of its elements on one kind of site, as in a solid solution, would usually lower the conductivity, and greatly if their masses differ widely.", "The conductivity is a mean over directions, for the perfect lattice as it is at 0 K, whether or not that survives to this temperature.", "The force constants were fitted to the forces in 140 randomly displaced supercells, with Born charges found by perturbation theory with r²SCAN.", "Across weak bonds the value is the least sure: in three layered crystals, other random supercells moved it by 11 to 24%, and the ratio of the best direction to the worst by up to 37%.", "The strongest bonds set the cubic forces' share, which says little of a loosely held atom.", "The carriers' medians are weighted by the heat that each mode carries, and that of the free path needn't be the product of the other two. These medians follow whichever modes still carry the heat, so more scattering can raise them.", "The carriers' speed along a direction is only its part that way, and the figures that name no direction are of the mean.", "Branches are counted from the lowest at each wavevector.", "The phonons' mesh has 1,309 wavevectors, and a listed mode's share of the heat is that of all its equivalent wavevectors together. The modes nearest Γ also stand for the longer waves that the mesh misses, so their shares, and those of the lowest frequencies, depend on the mesh.", "Tunnelling between branches is in the conductivity, and is left out of the shares of the heat and of the medians.", "The grains' walls are taken to scatter every phonon. The values by axis within one grain include tunnelling.", "Pa is taken as one isotope, and the defects that radioactive decay leaves in a real crystal, which lower its conductivity, are left out.", "Wavevectors q are in the reciprocal axes of the conventional cell.", "The vibrations are calculated without spin–orbit coupling, which can shift them with such heavy atoms.", "The remaining notes are on the crystal's structure and ground state.", "Few compounds of Pa have been made, so a missing competing phase is likelier than usual.", "The ground state's two gaps alone don't show whether spin–orbit coupling has inverted the bands.", "With spin–orbit coupling a gap in r²SCAN+rVV10 is usually too narrow, unless the bands are inverted, so it needn't be nearer the real one than the gap without."], "caution": "The crystal's structure or ground state is in some doubt; see the notes after the results.", "structure": {"origin_choice": 2, "cell": {"a": 4.202, "b": 6.655, "c": 8.534}, "sites": [["Pa", "2a", 0.25, 0.25, 0.1068], ["S", "4e", 0.25, 0.4993, 0.852], ["I", "2a", 0.25, 0.25, 0.4481]], "relaxed_in": "r²SCAN+rVV10", "starting_structure": "a calculated one from the Alexandria database"}, "values": {"conductivity_W_per_m_K": 3.8, "conductivity_by_axis_W_per_m_K": {"a": 6.2, "b": 4.3, "c": 0.99}, "isotopically_pure_conductivity_W_per_m_K": 3.8, "conductivity_in_100_nm_grains_W_per_m_K": 2.8, "conductivity_by_axis_within_one_100_nm_grain_W_per_m_K": {"a": 4.5, "b": 3.2, "c": 0.65}, "frequency_below_which_heat_is_carried_in_100_nm_grains_cm-1": {"50%": 53, "90%": 212}, "percent_of_heat_by_the_lowest_three_branches_in_100_nm_grains": 49, "lattice_thermal_diffusivity_mm2_per_s": 2.9, "isochoric_heat_capacity_MJ_per_m3_K": 1.3, "heat_carriers": {"median_free_path_nm": 25, "median_speed_km_per_s": 1.6, "median_lifetime_ps": 17, "percent_of_heat_capacity_that_carries_half_the_heat": 4.5}, "heat_carriers_along_the_best_direction": {"median_speed_km_per_s": 1.4, "median_lifetime_ps": 17, "percent_of_heat_capacity_that_carries_half_the_heat": 3.3}, "heat_carriers_along_the_worst_direction": {"median_speed_km_per_s": 0.87, "median_lifetime_ps": 25, "percent_of_heat_capacity_that_carries_half_the_heat": 0.55}, "frequency_below_which_heat_is_carried_cm-1": {"50%": 45, "90%": 119}, "percent_of_heat_by_frequency_cm-1": {"0 to 25": 23, "25 to 50": 33, "50 to 75": 15, "75 to 100": 14, "100 to 125": 4, "125 to 150": 0, "150 to 175": 1, "175 to 200": 0, "200 to 225": 3, "225 to 250": 3, "over 250": 3}, "percent_of_heat_by_branch": {"1": 16, "2": 20, "3": 23, "4": 6, "5": 4, "6": 1, "7 to 24": 31}, "modes_that_carry_the_most_heat": [{"branch": 3, "at": "q = (1/17, 0, 0)", "equivalent_wavevectors": 2, "frequency_cm-1": 17, "speed_km_per_s": 3.5, "lifetime_ps": 120, "percent_of_heat": 2.0}, {"branch": 3, "at": "q = (0, 1/11, 0)", "equivalent_wavevectors": 2, "frequency_cm-1": 16, "speed_km_per_s": 3.4, "lifetime_ps": 100, "percent_of_heat": 1.5}, {"branch": 2, "at": "q = (1/17, 1/11, 0)", "equivalent_wavevectors": 4, "frequency_cm-1": 15, "speed_km_per_s": 2.2, "lifetime_ps": 120, "percent_of_heat": 1.3}, {"branch": 3, "at": "q = (1/17, 1/11, 0)", "equivalent_wavevectors": 4, "frequency_cm-1": 22, "speed_km_per_s": 3.2, "lifetime_ps": 48, "percent_of_heat": 1.1}, {"branch": 3, "at": "q = (1/17, 1/11, 1/7)", "equivalent_wavevectors": 8, "frequency_cm-1": 25, "speed_km_per_s": 3.0, "lifetime_ps": 27, "percent_of_heat": 1.1}, {"branch": 3, "at": "q = (1/17, 0, 1/7)", "equivalent_wavevectors": 4, "frequency_cm-1": 20, "speed_km_per_s": 3.2, "lifetime_ps": 38, "percent_of_heat": 1.0}, {"branch": 2, "at": "q = (1/17, 1/11, 1/7)", "equivalent_wavevectors": 8, "frequency_cm-1": 18, "speed_km_per_s": 2.1, "lifetime_ps": 49, "percent_of_heat": 1.0}, {"branch": 3, "at": "q = (2/17, 1/11, 1/7)", "equivalent_wavevectors": 8, "frequency_cm-1": 37, "speed_km_per_s": 2.9, "lifetime_ps": 26, "percent_of_heat": 0.8}], "heat_capacity_weighted_anharmonic_linewidth_percent_of_frequency": 1.1, "cubic_forces_at_classical_thermal_displacements_percent_of_harmonic": 17, "four_phonon_percent_of_heat_carrying_phonons_scattering": 13, "tunnelling_percent_of_conductivity": 1}, "ground_state": {"method": "r²SCAN+rVV10", "program": "dft", "energy_above_hull_meV_per_atom": 0, "magnetic_order": "none"}, "notes_on_the_results": {"notes": ["The conductivity would be 27% higher without four-phonon scattering, and 8% lower in the relaxation-time approximation. The rise without four-phonon scattering is more than those collisions' share suggests, partly since it rests on modes with little other scattering, which are sampled coarsely.", "Our own correction for the longest sound waves, which phono3py's mesh samples poorly, gives 6% of the conductivity.", "By the fitted force constants, the lowest optical mode at Γ is 45 cm⁻¹, moving the atoms mostly along b, with 69% of its kinetic energy on I and 24% on Pa; and the lowest mode of the waves that double the cell, at q = (0, 0, 1/2), is 19 cm⁻¹, moving the atoms mostly along a, with 65% of its kinetic energy on Pa, 18% on I and 17% on S. Under 40 cm⁻¹ the fit can be off by tens of cm⁻¹, and can hide a weak instability. A mode can be low because its atoms are heavy, so these shares needn't show which atom is held most loosely.", "A separate calculation of its harmonic spectrum, by frozen waves, found no imaginary mode at its own wavevectors.", "The remaining notes are on the crystal's structure and ground state.", "The crystal's relaxation moved far from the starting structure.", "At its size, the gap in r²SCAN+rVV10 is typically 20 to 40% too narrow, by our tests, and can be under half the real one."]}, "run_times": {"this_property": ["Drawing of randomly displaced supercells: 1 s on 4 vCPUs (AMD EPYC).", "r²SCAN+rVV10 single point, 138 runs: from 7 s (24 atoms, 12 k-points) to 48 s (40 atoms, 8 k-points) on 16 vCPUs (Intel Xeon), summing to 39 min.", "r²SCAN+rVV10 single point, 6 runs (24 atoms, 8 k-points): 24 to 35 s each on 4 vCPUs (Intel Xeon), summing to 2.7 min.", "r²SCAN DFPT permittivity and Born charges with their ground state (8 atoms, 96 k-points, 384-point k-mesh for the field's response in a reduced basis, 576-point k-mesh for the sum of the electric susceptibility): 2.6 min on 16 vCPUs (Intel Xeon).", "phono3py and FourPhonon, phonon Boltzmann transport with three-phonon scattering and randomly sampled four-phonon processes, after a fit of force constants to given forces (8 atoms, 1,309 three-phonon q-points): 3.5 min on 16 vCPUs (Intel Xeon).", "Together these used 12 vCPU-hours."]}}